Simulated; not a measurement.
{"film": "amorphous In–Ga oxide (In:Ga = 1:1)", "defect": "an oxygen vacancy", "method": "Plane-wave PAW DFT in VASP 6.6.1, with the potentials In_d, Ga_d_GW, Zn, O and H, at 450 eV, in a periodic amorphous cell of about 72 metal atoms, made self-consistent at the one k-point (¼, ¼, ¼). Each run begins with a rough one in PBEsol, which in a charged cell gives a BRMIX warning, as it starts from neutral atoms. Every run is a single point at a structure that r²SCAN relaxed in our DFT code, in a cell that a learned potential had quenched. A defect's structure is a minimum from a search about one site. It needn't be the lowest there, nor its charge the stable one. The cell has one defect for about 100 O, and a uniform background cancels any charge. Its O are matched to the perfect film's by the least movement, which also names any vacant site, and a distance from the defect is from the nearest of that site and its H. The O K edge is the absorption of X-rays by one O's 1s electron, in the dipole approximation, as the mean of three polarisations. The cell is made self-consistent, without spin, with a whole 1s electron or half of one taken from that O and from the cell, in the meta-GGA r²SCAN or LAK. With that density held, the empty levels are found at four special k-points. A line's energy is its level, plus the cost in total energy of the whole hole in the same functional, plus one constant for each method, which puts crystalline ZnO's highest peak at 537.6 eV, the median of seven published spectra, which span 1.1 eV. Lines are Gaussians, 1 eV wide at half height, and there are no vibrations or excitations of a second electron. Everything is for 528 to 548 eV. The edge is where the cross-section first reaches 0.25 Mb, the mean energy is weighted by it, and a peak is a maximum that stands out by 3% of the highest. An initial-state shift is the depth of r²SCAN's 1s level with no hole, less the mean in the perfect cell. For that, the levels of the half of the atoms that lie furthest from the defect are aligned with the perfect cell's. The O is the hydroxyl's, or at a vacancy the one within 4 Å whose level the vacancy changes most, up or down. It's compared with the O at the same site of the perfect film. A film's spectrum would be the mean over all its O. In, Ga and Zn count as bonded to O within 2.65, 2.35 and 2.5 Å, and to H within 2.45, 2.2 and 2.25, and H to O within 1.3.", "film's_making": "The film is modelled by 8 cubic, periodic and stoichiometric cells of 180 atoms, with no surface and no hydrogen of their own. A learned potential cooled each from a melt, at 10 K/ps from 1,900 to 700 K, at no pressure. r²SCAN relaxed the cells to zero pressure, though a cube keeps a shear stress of about 1 GPa, and aged them: it put a vacancy (neutral, and +2) or a proton at each O, or a hydride beside each metal atom, relaxed, undid that and relaxed again, and kept any form that was over 0.04 eV lower with no O–O or metal–metal bond. A wider search can still find lower ones. A sputtered or ALD film isn't made so, and its structure may differ.", "known_errors": "At three sites in r²SCAN with a whole hole, a 3×3×3 mesh in place of the four k-points changed the cross-section by 1% on average, and moved the edge and peaks by at most 0.1 eV, though a faint peak can come or go. No larger cell was tried, and no second code has repeated a spectrum.", "lab_check": "Six measured peaks of crystalline β-Ga₂O₃, In₂O₃ and Mg(OH)₂ were compared with our nearest ones. On the scale that we had fixed beforehand, from the highest peaks of ZnO and MgO, r²SCAN's with a whole hole were 1.0 eV off on average, or 30% of the peaks' spacing, which misses our bar of 15%. That matched different peaks of MgO, so after seeing the spectra we set the scale here on ZnO alone. On it the miss is 0.5 eV (15%) with a whole hole in either functional, which is no fresh test. Half a hole does as well on the oxides, but gives no separate first peak in the hydroxide. The heights weren't checked, and we found no measured spectrum of a film like these or of a defect.", "series": "O K edges: oxygen vacancies in amorphous In–Ga oxide (In:Ga = 1:1)", "cell": {"name": "cell 4, site 108", "atoms_with_no_defect": "In36 Ga36 O108", "side_Å": 13.31, "film's_density_g/cm³": 6.02}, "charge": "0", "metals_about_the_vacant_site_in_the_perfect_film": "InGa2", "atoms_within_4_Å_of_the_defect_or_described_below,_by_their_numbers_in_this_cell,_xyz_in_Å": "the vacant site: 0.00 0.00 0.00; Ga 53: 1.13 0.34 -0.82; Ga 64: -1.14 -0.56 -0.94; In 6: -0.51 1.52 2.08; O 160: 2.70 -0.36 0.07; O 173: -2.20 0.45 1.76; O 172: 1.91 2.01 -0.70; O 79: -2.44 0.75 -1.29; O 87: -2.37 -1.67 -0.09; O 151: -0.65 -1.73 -2.33; O 117: -1.32 2.78 0.52; O 86: 1.17 -0.72 2.82; O 143: 1.45 1.88 2.16; O 93: 2.07 -0.30 -2.56; O 119: 1.54 -2.92 -0.46; O 153: -0.09 1.90 -2.82; In 9: 2.88 -1.57 1.83; In 18: -3.35 1.83 0.61; In 1: -1.90 2.79 -2.07", "O": "atom 153", "is": "the most changed O within 4 Å", "neighbours_(and_how_many_O_each_metal_has)": "In at 2.04 Å (6 O), In at 2.14 Å (5 O), In at 2.15 Å (7 O)", "from_the_defect_Å": 3.4, "in_the_perfect_film": "Ga at 2.11 Å (5 O), In at 2.11 Å (6 O), In at 2.22 Å (5 O), In at 2.28 Å (7 O)", "moved_from_there_Å": 0.46, "initial-state_shift_in_r²SCAN_eV": -0.39, "of_which_the_change_from_the_perfect_film_eV": -0.44, "absorption_in_the_perfect_film": {"cross-section_in_Mb_at_every_0.5_eV_from_528_eV": {"r²SCAN, whole hole": "0.00 0.00 0.00 0.00 0.00 0.03 0.08 0.17 0.36 0.61 0.90 1.18 1.10 0.74 0.53 0.50 0.52 0.55 0.68 0.90 1.01 0.98 0.87 0.74 0.65 0.64 0.56 0.42 0.34 0.33 0.30 0.26 0.22 0.19 0.19 0.20 0.24 0.28 0.31 0.30 0.28", "r²SCAN, half a hole": "0.00 0.00 0.00 0.00 0.02 0.05 0.12 0.23 0.38 0.58 0.92 1.24 1.10 0.79 0.64 0.58 0.56 0.62 0.78 0.96 1.12 1.21 1.14 0.99 0.93 0.91 0.74 0.58 0.50 0.44 0.37 0.31 0.25 0.23 0.22 0.25 0.30 0.33 0.33 0.30 0.31", "LAK, whole hole": "0.00 0.00 0.00 0.00 0.01 0.03 0.09 0.18 0.36 0.60 0.88 1.14 1.06 0.71 0.53 0.51 0.50 0.53 0.66 0.87 0.97 0.93 0.83 0.72 0.63 0.61 0.55 0.42 0.35 0.33 0.30 0.25 0.21 0.19 0.19 0.20 0.24 0.28 0.31 0.30 0.28"}, "peaks_in_eV_(and_Mb)": {"r²SCAN, whole hole": "533.6 (1.21), 538.1 (1.01)", "r²SCAN, half a hole": "533.6 (1.25), 538.5 (1.21)", "LAK, whole hole": "533.6 (1.17), 538.0 (0.97)"}, "edge_eV": {"r²SCAN, whole hole": 531.75, "r²SCAN, half a hole": 531.56, "LAK, whole hole": 531.73}, "mean_energy_eV": {"r²SCAN, whole hole": 538.06, "r²SCAN, half a hole": 538.28, "LAK, whole hole": 538.07}}, "absorption_with_the_defect": {"cross-section_in_Mb_at_every_0.5_eV_from_528_eV": {"r²SCAN, whole hole": "0.00 0.00 0.00 0.00 0.03 0.10 0.18 0.32 0.47 0.70 1.09 1.21 0.91 0.63 0.46 0.36 0.34 0.42 0.54 0.65 0.68 0.69 0.66 0.65 0.74 0.72 0.54 0.43 0.40 0.40 0.45 0.47 0.42 0.35 0.31 0.30 0.33 0.36 0.36 0.34 0.31", "r²SCAN, half a hole": "0.00 0.00 0.00 0.02 0.07 0.13 0.22 0.32 0.42 0.72 1.20 1.36 1.07 0.78 0.55 0.42 0.42 0.52 0.62 0.64 0.72 0.78 0.76 0.84 0.97 0.86 0.67 0.59 0.54 0.52 0.57 0.56 0.47 0.39 0.34 0.36 0.40 0.41 0.40 0.38 0.36", "LAK, whole hole": "0.00 0.00 0.00 0.01 0.04 0.11 0.19 0.32 0.47 0.70 1.08 1.19 0.87 0.59 0.44 0.34 0.34 0.41 0.52 0.62 0.66 0.65 0.62 0.63 0.71 0.69 0.54 0.44 0.41 0.42 0.45 0.45 0.40 0.34 0.30 0.30 0.33 0.36 0.35 0.33 0.31"}, "peaks_in_eV_(and_Mb)": {"r²SCAN, whole hole": "533.3 (1.23), 538.4 (0.69), 540.2 (0.76), 543.4 (0.47), 546.7 (0.36)", "r²SCAN, half a hole": "533.4 (1.38), 540.0 (0.97), 543.2 (0.58), 546.4 (0.41)", "LAK, whole hole": "533.3 (1.21), 538.2 (0.66), 540.2 (0.72), 543.2 (0.46), 546.6 (0.36)"}, "edge_eV": {"r²SCAN, whole hole": 531.28, "r²SCAN, half a hole": 531.12, "LAK, whole hole": 531.25}, "mean_energy_eV": {"r²SCAN, whole hole": 538.41, "r²SCAN, half a hole": 538.52, "LAK, whole hole": 538.41}}, "change_from_the_perfect_film_eV": {"edge": {"r²SCAN, whole hole": -0.47, "r²SCAN, half a hole": -0.45, "LAK, whole hole": -0.48}, "mean energy": {"r²SCAN, whole hole": 0.35, "r²SCAN, half a hole": 0.24, "LAK, whole hole": 0.34}}, "run_times": ["r²SCAN ground state, with core levels and field gradients, in VASP, 2 runs (179 to 180 atoms): 800 to 1,545 s each on 16 vCPUs (AMD EPYC).", "r²SCAN single point with a core hole, and its absorption at that density, in VASP, 2 runs (179 to 180 atoms): 2,881 to 3,041 s each on 16 vCPUs (AMD EPYC, Intel Xeon).", "r²SCAN single point with half a core hole, and its absorption at that density, in VASP, 2 runs (179 to 180 atoms): 2,300 to 2,390 s each on 16 vCPUs (AMD EPYC, Intel Xeon).", "LAK single point with a core hole, and its absorption at that density, in VASP, 2 runs (179 to 180 atoms): 1,973 to 2,632 s each on 16 vCPUs (Intel Xeon).", "LAK ground state, with core levels and field gradients, in VASP, 2 runs (179 to 180 atoms): 837 to 1,256 s each on 16 vCPUs (Intel Xeon)."]}